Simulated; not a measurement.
{"formula": "Zr3Au2", "space_group": "P4/mmm", "property": "relaxed structure and formation energy", "method": {"name": "r²SCAN", "program": "our DFT code", "known_error": "On alloys and other crystals with few anions or none in our tests, it missed measured formation enthalpies by 0.05 eV per atom and volumes by 1.5% on average. Its competing phases and elements may have used any of our builds. Put on one zero, their energies agreed within 0.13 meV per atom in nine of ten, but about one magnetic run in fifty ended in another state."}, "notes": ["A learned potential took the relaxation's first steps, and DFT finished it. No distortion of lower symmetry was looked for, except any that an order of spins or orbitals brings, so the crystal may be unstable against one.", "The values with spin–orbit coupling rest on a further run, with no atom moved and the spins started along c. All the others leave it out. In our tests on six compounds, our DFT code and VASP differed by 0.01 eV per atom on average in the coupling's effect on the formation energy.", "The hull is built from a list of measured and predicted phases of these elements, in the same method. Most of those were relaxed by a learned potential and then loosely by DFT, which in a few left the potential's cell as it was.", "In our tests the cohesive energies of 22 transition metals missed by 0.4 eV per atom on average, and a compound carries its elements' errors in proportion.", "The states at the Fermi level are averaged over about 0.1 eV.", "A label such as Zr1 counts that element's sites, in the structure's order.", "The formation energy is relative to ω-Zr (lower in r²SCAN than its usual form) and fcc Au.", "Our list of phases has no other structure of this formula, so none was compared."], "caution": "Some of these results are doubtful; see the notes after them.", "structure": {"cell": {"a": 3.182, "c": 20.202}, "sites": [["Zr", "1a", 0, 0, 0], ["Zr", "1d", 0.5, 0.5, 0.5], ["Zr", "2g", 0, 0, 0.1945], ["Zr", "2g", 0, 0, 0.3895], ["Au", "2h", 0.5, 0.5, 0.0978], ["Au", "2h", 0.5, 0.5, 0.2931]], "relaxed_in": "r²SCAN", "before_relaxation": {"source": "a calculated one from the Alexandria database", "space_group": "P4/mmm", "cell": {"a": 3.157, "c": 20.683}, "sites": [["Zr", "1a", 0, 0, 0], ["Zr", "1d", 0.5, 0.5, 0.5], ["Zr", "2g", 0, 0, 0.1952], ["Zr", "2g", 0, 0, 0.391], ["Au", "2h", 0.5, 0.5, 0.0978], ["Au", "2h", 0.5, 0.5, 0.2934]]}}, "values": {"formation_energy_eV_per_atom": -0.433, "energy_above_hull_meV_per_atom": 78, "cohesive_energy_eV_per_atom": 5.22, "band_gap_eV": 0.0, "states_at_fermi_level_per_eV_per_atom": 0.84, "unenhanced_sommerfeld_coefficient_mJ_per_K2_per_mol_of_atoms": 1.99, "density_g_per_cm3": 10.84, "volume_Å3_per_atom": 20.46, "magnetic_order": "ferrimagnetic", "kind_of_order_is_decided_in_this_method": false, "net_moment_μB_per_formula_unit": 0.3, "formation_energy_with_spin_orbit_eV_per_atom": -0.463, "band_gap_with_spin_orbit_eV": 0.0, "states_at_fermi_level_with_spin_orbit_per_eV_per_atom": 0.82, "dimensions_of_bonding": 3, "is_polar": false, "nearest_neighbours_Å": {"Zr–Au": 2.98, "Zr–Zr": 3.17}, "neighbours": {"Zr1": "8 Au at 2.99 Å and 4 Zr at 3.18 Å [cuboctahedron]", "Zr2": "12 Zr (8 at 3.17 and 4 at 3.18 Å) [cuboctahedron]", "Zr3": "8 Au (4 at 2.98 and 4 at 3.00 Å) and 4 Zr at 3.18 Å [cuboctahedron]", "Zr4": "4 Au at 2.98 Å and 8 Zr (4 at 3.17 and 4 at 3.18 Å) [cuboctahedron]", "Au1": "8 Zr (4 at 2.98 and 4 at 2.99 Å) and 4 Au at 3.18 Å [cuboctahedron]", "Au2": "8 Zr (4 at 2.98 and 4 at 3.00 Å) and 4 Au at 3.18 Å [cuboctahedron]"}, "lowest_mixture_of_other_formulas": [{"formula": "Zr2Au", "space_group": "I4/mmm", "share_of_atoms": 0.6, "formation_energy_eV_per_atom": -0.452, "structure_is_from": "the Materials Project"}, {"formula": "ZrAu", "space_group": "P4/nmm", "share_of_atoms": 0.4, "formation_energy_eV_per_atom": -0.599, "structure_is_by_analogy": true}], "energy_above_that_mixture_meV_per_atom": 78}, "notes_on_the_results": {"notes": ["Another order lies about as low in the rougher runs, and the net moment is small, so the kind of order isn't decided.", "DFT often gives a metal weak moments that the real one lacks, so this one's may not be real."]}, "run_times": {"relaxation_and_ground_state": ["The learned potential PET-MAD, first guess at the structure, which DFT may not use (10 atoms): 18 s on 4 vCPUs (AMD EPYC).", "Our DFT code, r²SCAN single point, 12 runs (10 atoms): from 13 s (50 k-points, spin-polarised) to 37 s (484 k-points) on 4 vCPUs (Intel Xeon), summing to 4.4 min.", "Our DFT code, r²SCAN single point, 4 runs (spin-polarised): from 9 s (20 atoms, 98 k-points, light settings) to 12 s (10 atoms, 484 k-points) on 16 vCPUs (AMD EPYC), summing to 41 s.", "Our DFT code, r²SCAN relaxation, 3 runs (10 atoms): from 14 s (484 k-points, 5 steps) to 17 s (484 k-points, spin-polarised, 5 steps) on 16 vCPUs, summing to 46 s.", "Our DFT code, r²SCAN single point (20 atoms, 81 k-points, spin-polarised, light settings): 4.3 min on 4 vCPUs (Intel Xeon).", "Our DFT code, r²SCAN single point (10 atoms, 484 k-points, spin-polarised): 38 s on 16 vCPUs (Intel Xeon).", "Our DFT code, r²SCAN single point with band energies (10 atoms, 484 k-points, bands at 126 k-points, spin-polarised): 52 s on 16 vCPUs (Intel Xeon).", "Our DFT code, r²SCAN single point with density of states (10 atoms, 98 k-points, 784-point k-mesh for the density of states, spin-polarised): 14 s on 16 vCPUs (AMD EPYC).", "Our DFT code, r²SCAN+SOC single point with density of states (10 atoms, 98 k-points, 784-point k-mesh for the density of states): 31 s on 16 vCPUs (AMD EPYC).", "Together these used 95 vCPU-minutes."]}}